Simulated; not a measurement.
{"formula": "ZrVAg", "space_group": "P4/nmm", "property": "plasma frequency and Fermi velocity", "method": {"name": "r²SCAN", "program": "The DFT code and BoltzTraP2 26.3.1", "known_error": "In our tests on 28 metals, its plasma frequencies missed the measured ones by 13% in the median and were mostly too high, most of all in the magnets Fe and FeSn, at 1.7 and 2.6 times the measured."}, "notes": ["BoltzTraP2 interpolated the bands from 1089 irreducible k-points. The sums over the Fermi surface are at 300 K, without spin–orbit coupling, averaged over magnetic domains. The plasma frequency is Drude's, unscreened. All electrons are taken to have one mean free path λ, which isn't calculated. Correlations that make electrons heavier are left out.", "These are the figures of the magnetic order that is given, and can change much with that order."], "caution": "The crystal's structure or ground state is in some doubt; see the notes after the results.", "structure": {"origin_choice": 2, "cell": {"a": 3.093, "c": 11.346}, "sites": [["Zr", "2c", 0.25, 0.25, 0.2274], ["V", "2c", 0.25, 0.25, 0.9391], ["Ag", "2c", 0.25, 0.25, 0.582]], "relaxed_in": "r²SCAN", "starting_structure": "a calculated one from the Alexandria database"}, "values": {"plasma_frequency_eV": 3.04, "rms_fermi_velocity_1e5_m_per_s": 2.72, "resistivity_times_mean_free_path_1e-16_ohm_m2": 16.8, "lowest_plasma_frequency_eV": 2.07, "highest_plasma_frequency_eV": 3.42, "resistivity_times_mean_free_path_along_best_axis_1e-16_ohm_m2": 13.5, "resistivity_times_mean_free_path_along_worst_axis_1e-16_ohm_m2": 33.4}, "ground_state": {"method": "r²SCAN", "program": "dft", "energy_above_hull_meV_per_atom": 84, "magnetic_order": "antiferromagnetic"}, "notes_on_the_results": {"notes": ["The plasma frequency is 3.42 eV in the ab plane and 2.07 along c, with a root mean square of 3.04. On their own k-mesh, these sums have 0.86 states per eV and atom at the Fermi level.", "The resistivity times λ is 13.5 × 10⁻¹⁶ Ω m² in the ab plane and 33.4 along c, with a harmonic mean of 16.8.", "The remaining notes are on the crystal's structure and ground state.", "Only some starts reach its moments, and DFT often gives such a metal moments that the real one lacks, so this one's may not be real.", "In its magnetic order, a distortion strains the crystal by up to 0.6%, which is averaged out in the structure that is given."]}, "run_times": {"this_property": ["r²SCAN single point with band energies, 8 runs (12 atoms, 384 k-points, spin-polarised): from 21 s (bands at 72 k-points) to 53 s (bands at 448 k-points) on 16 vCPUs, summing to 5.2 min.", "BoltzTraP2, band interpolation and Boltzmann transport, 4 runs (12 atoms): from 5 s (20 bands, 72 irreducible k-points) to 14 s (22 bands, 1,089 irreducible k-points) on 4 vCPUs (AMD EPYC), summing to 32 s.", "Together these used 86 vCPU-minutes."]}}